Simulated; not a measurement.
{"formula": "CuAuAl2O4", "space_group": "P-6m2", "property": "second-order optical susceptibility", "method": {"name": "r²SCAN perturbation theory to third order, for the electrons at low frequency with the ions held", "program": "The DFT code for the response for the crystal's structure, with our own scripts for the figures over directions", "known_error": "In our tests on CdTe, ZnGeP₂, GaAs and ZnO, whose gaps in r²SCAN are under 1.5 eV, the largest entries were 1.2, 1.2, 1.35 and 3.2 times those measured with infrared light (ZnO's by Zu et al., arXiv:2304.14532), and a smaller entry was far rougher."}, "notes": ["The response has local fields but no excitons, and keeps r²SCAN's own gap, which is about 1.4 eV on its k-mesh, though a mesh can miss the band edges.", "d is half of χ⁽²⁾, in Voigt's notation with x along a and z along c. Symmetry, and Kleinman's at low frequency, gives the entries that aren't listed, and all change sign in the inverted crystal.", "A powder's d is Kurtz and Perry's root mean square over orientations, which ignores phase matching. The largest d is a size, without its sign.", "Miller's ratio is the powder's d over the cube of the mean linear susceptibility.", "Copper's filled 3d levels lie too high in r²SCAN, which often makes the gap far too narrow, so the electrons' response may be several times too large.", "A direction in square brackets is a lattice vector's.", "The values leave out spin–orbit coupling.", "The remaining notes are on the crystal's structure and ground state.", "r²SCAN binds monovalent Cu in oxides too weakly against divalent Cu and the metal, by about 0.1 eV for each Cu atom in our test against measurement. So it makes Cu₂O unstable against CuO and Cu, though the real one is stable.", "r²SCAN puts Cu's and Ag's filled d levels too high, so such a compound's gap is typically 0.8 to 1.5 eV too narrow, and can close."], "values": {"powder_d_pm_per_V": 0.14, "largest_d_with_pump_and_harmonic_polarised_alike_pm_per_V": 0.2, "light_polarised_for_that_d": "along [1 −1 0]", "d_pm_per_V": {"d22": 0.2}, "refractive_indices_for_light_polarised": {"across c": 2.722, "along c": 2.2}, "miller_ratio_pm_per_V": 0.001}, "structure": {"cell": {"a": 2.875, "c": 11.766}, "sites": [["Cu", "1a", 0, 0, 0], ["Au", "1d", "1/3", "2/3", 0.5], ["Al", "2i", "2/3", "1/3", 0.2394], ["O", "2g", 0, 0, 0.158], ["O", "2h", "1/3", "2/3", 0.3198]], "relaxed_in": "r²SCAN", "starting_structure": "a calculated one from the Open Quantum Materials Database"}, "ground_state": {"method": "r²SCAN", "program": "dft", "energy_above_hull_meV_per_atom": 77, "magnetic_order": "none"}, "notes_on_the_results": {"notes": ["The structure was relaxed with older ones."]}, "run_times": {"this_property": ["r²SCAN DFPT Raman tensors and χ⁽²⁾ with their ground state (8 atoms, 128 k-points, further k-points of its own for the field's response): 8.3 min on 16 vCPUs (Intel Xeon)."]}}